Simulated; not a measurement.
{"formula": "CuMg30AlO32", "space_group": "P4/mmm", "property": "band gap", "method": {"name": "HSE06, without phonons or spin–orbit coupling, but for the values that name the coupling", "program": "dft", "known_error": "In our tests on 80 compounds of Cu or Ag, HSE06 missed the measured gap by 0.35 eV on average, and was usually too narrow."}, "notes": ["Whether the gap is direct is left open, since the calculated cell is nearly 32 copies of a smaller one, whose bands it folds together.", "The remaining notes are on the crystal's structure and ground state.", "r²SCAN binds monovalent Cu in oxides too weakly against divalent Cu and the metal, by about 0.1 eV for each Cu atom in our test against measurement. So it makes Cu₂O unstable against CuO and Cu, though the real one is stable."], "caution": "The crystal's structure or ground state is in some doubt; see the notes after the results.", "structure": {"cell": {"a": 8.411, "c": 8.4}, "sites": [["Cu", "1a", 0, 0, 0], ["Mg", "1b", 0, 0, 0.5], ["Mg", "1d", 0.5, 0.5, 0.5], ["Mg", "2e", 0, 0.5, 0.5], ["Mg", "2f", 0, 0.5, 0], ["Mg", "4j", 0.2463, 0.2463, 0], ["Mg", "4k", 0.2488, 0.2488, 0.5], ["Mg", "8s", 0.2471, 0, 0.2478], ["Mg", "8t", 0.2484, 0.5, 0.2501], ["Al", "1c", 0.5, 0.5, 0], ["O", "2g", 0, 0, 0.2615], ["O", "2h", 0.5, 0.5, 0.2363], ["O", "4i", 0, 0.5, 0.2499], ["O", "4l", 0.2658, 0, 0], ["O", "4m", 0.2526, 0, 0.5], ["O", "4n", 0.2673, 0.5, 0], ["O", "4o", 0.2532, 0.5, 0.5], ["O", "8r", 0.2505, 0.2505, 0.2494]], "relaxed_in": "r²SCAN", "starting_structure": "a calculated one from the Materials Project"}, "values": {"band_gap_eV": 3.43, "gap_type": null, "least_direct_gap_eV": null, "band_gap_with_spin_orbit_eV": 3.41}, "ground_state": {"method": "r²SCAN", "program": "dft", "energy_above_hull_meV_per_atom": 31, "band_gap_eV": 1.84, "magnetic_order": "none"}, "notes_on_the_results": {"notes": ["The gap with spin–orbit coupling is HSE06's, less the 0.02 eV that the coupling takes from the gap in r²SCAN on this structure.", "The remaining notes are on the crystal's structure and ground state.", "Another structure of this formula, one from the Materials Project in space group P4/mmm too but with its atoms arranged differently, lies 6 meV per atom below the crystal."]}, "run_times": {"this_property": ["HSE06 single point with band energies (64 atoms, 3×3×3 k-mesh, bands at 5 k-points): 47 s on 32 vCPUs (AMD EPYC).", "r²SCAN+SOC single point with band energies (64 atoms, 3×3×3 k-mesh, with a search for the band edges over many further k-points): 49 s on 16 vCPUs (AMD EPYC).", "Together these used 38 vCPU-minutes.", "Of these, the runs added for a study of the band edges with spin–orbit coupling (methods run: r²SCAN+SOC) used 13 vCPU-minutes.", "A calculation may also rest on runs that weren't added for it."]}}